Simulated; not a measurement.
{"formula": "Na2ZrSe3", "space_group": "C2/m", "property": "infrared spectrum", "method": {"name": "r²SCAN, from the harmonic vibrations at Γ and the Born charges", "program": "dft", "known_error": "In our tests of r²SCAN on 200 measured infrared and Raman lines of 41 crystals, half of the frequencies were within 1.6% and nine in ten within 7%, soft ones worst, but no intensity was compared with a measurement."}, "notes": ["By symmetry, the optical modes are 7Ag + 8Bg, seen in Raman spectra alone; and 7Au + 11Bu, seen in infrared spectra alone.", "Only a few kinds of bond are examined in naming a mode's motion, so it may also stretch others.", "The lines are at their harmonic, transverse frequencies. Stability away from Γ wasn't calculated. Intensities are areas, averaged over directions and for a mole of the formula as it's written. A relative one has the largest as 100, and is null where symmetry forbids the line. Brackets give the direction of the field that is absorbed. Only the main shares of the kinetic energy are given.", "The remaining notes are on the crystal's structure and ground state.", "The gap in r²SCAN is typically 20 to 30% too narrow, by our tests."], "values": {"infrared_active_lines": 18, "strongest_line_cm-1": 142, "its_intensity_km_per_mol": 592, "total_intensity_km_per_mol": 2185, "highest_polar_longitudinal_frequency_cm-1": 260, "lines": [{"frequency_cm-1": 64, "symmetry": "Bg", "relative_intensity": null, "raman_active": true, "kinetic_energy": "Zr 88%"}, {"frequency_cm-1": 82, "symmetry": "Bu (⊥ b)", "relative_intensity": 2, "raman_active": false, "kinetic_energy": "Se 73%, Na 18%"}, {"frequency_cm-1": 91, "symmetry": "Bg", "relative_intensity": null, "raman_active": true, "kinetic_energy": "Se 85%"}, {"frequency_cm-1": 96, "symmetry": "Au (∥ b)", "relative_intensity": 18, "raman_active": false, "kinetic_energy": "Se 48%, Zr 31%, Na 20%"}, {"frequency_cm-1": 97, "symmetry": "Bu (⊥ b)", "relative_intensity": 13, "raman_active": false, "kinetic_energy": "Se 46%, Zr 32%, Na 22%"}, {"frequency_cm-1": 97, "symmetry": "Ag", "relative_intensity": null, "raman_active": true, "kinetic_energy": "Se 73%, Na 15%"}, {"frequency_cm-1": 102, "symmetry": "Bg", "relative_intensity": null, "raman_active": true, "kinetic_energy": "Na 61%, Se 19%, Zr 19%"}, {"frequency_cm-1": 105, "symmetry": "Bu (⊥ b)", "relative_intensity": 4, "raman_active": false, "kinetic_energy": "Na 82%, Se 18%", "motion": "stretches Na–Se"}, {"frequency_cm-1": 115, "symmetry": "Ag", "relative_intensity": null, "raman_active": true, "kinetic_energy": "Se 88%"}, {"frequency_cm-1": 119, "symmetry": "Au (∥ b)", "relative_intensity": 5, "raman_active": false, "kinetic_energy": "Na 94%", "motion": "stretches Na–Se"}, {"frequency_cm-1": 124, "symmetry": "Ag", "relative_intensity": null, "raman_active": true, "kinetic_energy": "Se 76%, Zr 24%"}, {"frequency_cm-1": 125, "symmetry": "Bu (⊥ b)", "relative_intensity": 24, "raman_active": false, "kinetic_energy": "Na 83%, Se 17%", "motion": "stretches Na–Se"}, {"frequency_cm-1": 135, "symmetry": "Bg", "relative_intensity": null, "raman_active": true, "kinetic_energy": "Se 48%, Na 32%, Zr 20%", "motion": "stretches Na–Se"}, {"frequency_cm-1": 142, "symmetry": "Bu (⊥ b)", "relative_intensity": 100, "raman_active": false, "kinetic_energy": "Se 56%, Na 22%, Zr 22%", "motion": "stretches Zr–Se and Na–Se"}, {"frequency_cm-1": 142, "symmetry": "Au (∥ b)", "relative_intensity": 73, "raman_active": false, "kinetic_energy": "Se 70%, Zr 16%", "motion": "stretches Zr–Se"}, {"frequency_cm-1": 143, "symmetry": "Bg", "relative_intensity": null, "raman_active": true, "kinetic_energy": "Se 83%, Na 15%"}, {"frequency_cm-1": 145, "symmetry": "Bu (⊥ b)", "relative_intensity": 22, "raman_active": false, "kinetic_energy": "Se 72%", "motion": "stretches Zr–Se"}, {"frequency_cm-1": 148, "symmetry": "Ag", "relative_intensity": null, "raman_active": true, "kinetic_energy": "Se 99%", "motion": "stretches Zr–Se"}, {"frequency_cm-1": 149, "symmetry": "Au (∥ b)", "relative_intensity": 1, "raman_active": false, "kinetic_energy": "Se 67%, Na 29%"}, {"frequency_cm-1": 159, "symmetry": "Bg", "relative_intensity": null, "raman_active": true, "kinetic_energy": "Se 83%", "motion": "stretches Zr–Se"}, {"frequency_cm-1": 160, "symmetry": "Bu (⊥ b)", "relative_intensity": 15, "raman_active": false, "kinetic_energy": "Na 76%, Se 17%", "motion": "stretches Na–Se"}, {"frequency_cm-1": 164, "symmetry": "Au (∥ b)", "relative_intensity": 49, "raman_active": false, "kinetic_energy": "Na 51%, Se 33%, Zr 16%", "motion": "stretches Na–Se"}, {"frequency_cm-1": 173, "symmetry": "Bu (⊥ b)", "relative_intensity": 18, "raman_active": false, "kinetic_energy": "Na 77%, Se 22%", "motion": "stretches Na–Se"}, {"frequency_cm-1": 174, "symmetry": "Ag", "relative_intensity": null, "raman_active": true, "kinetic_energy": "Na 68%, Se 31%", "motion": "stretches Na–Se"}, {"frequency_cm-1": 175, "symmetry": "Bg", "relative_intensity": null, "raman_active": true, "kinetic_energy": "Na 61%, Se 35%", "motion": "stretches Na–Se"}, {"frequency_cm-1": 187, "symmetry": "Ag", "relative_intensity": null, "raman_active": true, "kinetic_energy": "Se 99%"}, {"frequency_cm-1": 189, "symmetry": "Au (∥ b)", "relative_intensity": 0, "raman_active": false, "kinetic_energy": "Na 74%, Se 21%", "motion": "stretches Na–Se"}, {"frequency_cm-1": 189, "symmetry": "Bu (⊥ b)", "relative_intensity": 7, "raman_active": false, "kinetic_energy": "Na 83%", "motion": "stretches Na–Se"}, {"frequency_cm-1": 197, "symmetry": "Au (∥ b)", "relative_intensity": 0, "raman_active": false, "kinetic_energy": "Se 94%", "motion": "stretches Zr–Se and Na–Se"}, {"frequency_cm-1": 201, "symmetry": "Ag", "relative_intensity": null, "raman_active": true, "kinetic_energy": "Zr 54%, Se 33%", "motion": "stretches Zr–Se"}, {"frequency_cm-1": 204, "symmetry": "Bg", "relative_intensity": null, "raman_active": true, "kinetic_energy": "Zr 54%, Se 35%", "motion": "stretches Zr–Se"}, {"frequency_cm-1": 211, "symmetry": "Bu (⊥ b)", "relative_intensity": 12, "raman_active": false, "kinetic_energy": "Na 77%, Se 21%", "motion": "stretches Na–Se"}, {"frequency_cm-1": 241, "symmetry": "Bu (⊥ b)", "relative_intensity": 7, "raman_active": false, "kinetic_energy": "Zr 59%, Na 22%, Se 20%", "motion": "stretches Zr–Se"}]}, "structure": {"cell": {"a": 6.955, "b": 12.061, "c": 7.247, "beta": 108.88}, "sites": [["Na", "2a", 0, 0, 0], ["Na", "2d", 0, 0.5, 0.5], ["Na", "4g", 0, 0.3425, 0], ["Zr", "4h", 0, 0.1686, 0.5], ["Se", "4i", 0.2157, 0, 0.7238], ["Se", "8j", 0.244, 0.1801, 0.2747]], "relaxed_in": "r²SCAN", "starting_structure": "a measured one from the Crystallography Open Database"}, "ground_state": {"method": "r²SCAN", "program": "dft", "energy_above_hull_meV_per_atom": 0, "magnetic_order": "none"}, "notes_on_the_results": {"notes": ["The Born charges, as means over directions and each element's atoms, are 1.22 for Na, 5.12 for Zr and −2.52 for Se. A line's dipole needn't follow from the mean Born charges, since their principal values run from 0.35 to 1.79 for Na, from 2.67 to 6.46 for Zr and from −3.92 to −1.31 for Se."]}, "run_times": {"this_property": ["r²SCAN DFPT Γ-point phonons, permittivity and Born charges with their ground state (12 atoms, 60 k-points, further k-points of its own for the field's response): 70 s on 16 vCPUs (AMD EPYC)."]}}